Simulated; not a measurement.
{"formula": "CdAl4As4Se", "space_group": "R3m", "property": "point defect", "of": {"defect": "Se on As's site", "site": ["As", "3a", 0, 0, 0.0512]}, "method": {"name": "HSE06 supercell at one k-point, with the atoms held where r²SCAN left them after a search in PBEsol, and corrected for its size", "program": "VASP 6.6.1, with our DFT code for the band gap and the permittivities, and pydefect 0.10.1 for the correction", "known_error": "This sort of defect wasn't checked systematically, but donors' levels deeper than 0.1 eV were 0.3 eV from measured ones on average, and anion vacancies' 0.5 eV."}, "notes": ["Only the nearest neighbours are listed, so longer bonds may be left out.", "A shallow level's depth isn't the hybrid's own, since the model takes its mass and permittivity from the study in r²SCAN.", "The remaining notes are on the crystal's structure and ground state.", "The gap in r²SCAN is typically 20 to 30% too narrow, by our tests."], "caution": "Some of these results are doubtful; see the notes after them.", "structure": {"cell": {"a": 4.05, "c": 50.354}, "sites": [["Cd", "3a", 0, 0, 0], ["Al", "3a", 0, 0, 0.1964], ["Al", "3a", 0, 0, 0.4], ["Al", "3a", 0, 0, 0.5944], ["Al", "3a", 0, 0, 0.7982], ["As", "3a", 0, 0, 0.0512], ["As", "3a", 0, 0, 0.2455], ["As", "3a", 0, 0, 0.4491], ["As", "3a", 0, 0, 0.8473], ["Se", "3a", 0, 0, 0.642]], "relaxed_in": "r²SCAN", "starting_structure": "a calculated one, made by putting other elements into a structure from the Materials Project or the Crystallography Open Database and relaxing it with the learned potential PET-OMat"}, "values": {"host_band_gap_eV": 2.24, "stable_charges": [1, 0], "transition_levels": [{"charges": "+1/0", "above_valence_band_eV": 2.19, "below_conduction_band_eV": 0.04, "kind": "shallow donor"}]}, "ground_state": {"method": "r²SCAN", "program": "our DFT code", "energy_above_hull_meV_per_atom": 11, "magnetic_order": "none"}, "notes_on_the_results": {"notes": ["Charges from +1 to −1 were calculated, in a supercell of 70 atoms whose images lie 10.7 Å apart. There, at one mean-value k-point, away from Γ, VASP relaxed twelve defect structures with PBEsol, and then, with r²SCAN, the best at each charge that the defect held. A relaxation stops, often at its first step in the second functional, once it is predicted to gain under 4 meV more in the first or 8 meV in the second, and that gain is counted. One that runs out of steps may have up to 50 meV left. The size correction (after Kumagai and Oba) uses a static permittivity of 10.2 to 10.5 by axis. Of three sites it is on the one that is lowest at a charge of +1, by 0.07 and 0.20 eV in PBEsol. Its other charges were started only there, and on another site its levels may differ. Of the four sites that As has, only three were calculated.", "VASP then ran HSE06 on two of the defect's structures and on the perfect cell, with the atoms held. Those are the states that were stable in r²SCAN or might become so, and the hybrid hasn't tested any other charge. The valence-band top is the perfect cell's highest level, moved by r²SCAN's step from its k-point to the true top, and the gap of 2.2 eV is HSE06's by our DFT code.", "As the Fermi level rises through the gap, the defect's charge goes from +1 to 0. (+1/0) is shallow: no deeper state of its electron was found, and a hydrogen-like model with a calculated band mass of 0.35 free-electron masses binds it by roughly 0.045 eV. No negative state was found to be stable in the gap.", "Counting from the valence-band top, the study from r²SCAN's energies, in the same gap, has (+1/0) shallow, about 0.045 eV from the conduction-band bottom by a hydrogen-like model.", "At a charge of +1, it has 3 Al at 2.55 Å and 1 Cd at 2.71 Å, where As had 3 Al at 2.46 Å and 1 Cd at 2.58 Å.", "In HSE06 some of the charge is in a band at a charge of 0, so that state is left out.", "At a charge of −1 the extra electrons spread widely from each of the search's usual starting structures that settled in PBEsol, whose conduction band lies too low. So four distorted starting structures were relaxed again at a k-point where that band lies 0.25 eV higher. None gave a settled structure with those electrons localised in the gap. A DX centre isn't ruled out.", "These further numbers aren't settled. A state at a charge of 0 isn't counted, since some of the charge is in a band. If it is counted, then by HSE06's own states, at +1 and 0, (+1/0) lies 0.04 eV inside the conduction band. The energy of so spread an electron depends on the cell. At its one k-point, the perfect crystal's lowest empty level lies 0.28 eV above the conduction-band bottom, and the electron gains up to 0.08 eV by exchange with itself."]}, "run_times": {"this_property": ["Our DFT code, r²SCAN single point (10 atoms, 49 k-points): 10 s on 4 vCPUs (AMD EPYC).", "Our DFT code, HSE06 single point with band energies (10 atoms, 49 k-points, bands at 1 k-point): 46 s on 16 vCPUs (AMD EPYC).", "Our DFT code, r²SCAN single point with band energies (10 atoms, 100 k-points, bands at 4 k-points): 12 s on 4 vCPUs (AMD EPYC).", "Our DFT code, r²SCAN DFPT Γ-point phonons, permittivity and Born charges with their ground state (10 atoms, 100 k-points, 675-point k-mesh for the density and further k-points of its own for the field's response): 54 s on 16 vCPUs (AMD EPYC).", "pydefect, finite-size charge corrections, 12 runs: 2 to 3 s each on 4 vCPUs, summing to 25 s.", "Its runs, timed or not, include those on the perfect crystal, and the semilocal search for the defect's structures."]}}